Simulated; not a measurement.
{"title": "the dangling bond of (*Si)₃Si• taking F from PF₅, on Si(111), with one F on each top Si atom", "sort": "a dangling bond's halogenation", "process": "chemical etching, by neutral molecules or atoms in a vacuum, with no ions, light or solvent", "equation": "(*Si)₃Si• + PF₅(g) → (*Si)₃SiF + PF₄(g)", "notation": "A star marks an atom that is bound to the rest of the solid, a dot a dangling bond, and (g) one molecule or atom in the gas.", "surface": "Si(111), with one F on each top Si atom. On the reacting Si atom, F was taken off, which leaves a dangling bond.", "molecules": ["PF₅, phosphorus pentafluoride"], "series": [{"series": "A dangling bond takes a halogen from a molecule (the surface: Si(111), with one F on each top Si atom; the site: 1; the atom's end groups: none; the atom's bonds to the solid: 3)", "what_changes": "the etchant", "here": "PF₅"}, {"series": "A dangling bond takes a halogen from a molecule (the etchant: PF₅; the atom's end groups: none; the atom's bonds to the solid: 3)", "what_changes": "the surface and its site", "here": "Si(111), with one F on each top Si atom; site 1; (*Si)₃Si"}], "method": {"slab": "The slab was cut from the bulk crystal, with 3 bilayers and an H-capped back. The lowest bilayer and its H are held. For this record DFT relaxed all but the 27 held atoms of the slab's 71 (Si₅₄H₉F₈), in a periodic cell of 11.53 by 11.53 Å at 120° (1.15 nm²) that is 27.5 Å high.", "dft": "Plane-wave PAW DFT in our DFT code, with a cutoff of 570 eV (around which the plane waves fade out), a 2×2 mesh of k-points shifted from Γ by 0.5 and 0.5 of a step, Gaussian smearing of 0.01 eV and a dipole correction. Each gas is one molecule in a box, at the same cutoff. Structures were converged on r²SCAN+rVV10's own forces, to 0.03 eV/Å unless a doubt says otherwise, by our optimiser, in which a learned potential only chooses the next point. Each energy is then a single point with a search for lower electronic states, magnetic ones included. The values in HSE06-D3(BJ), rev-vdW-DF2 and RPBE are such single points on r²SCAN+rVV10's structures, and not those methods' own minima or saddles. RPBE has no dispersion term, so can put a state that dispersion binds, as it does a large adsorbed molecule, far too high. VASP 6.6.1 repeated r²SCAN+rVV10's single points, with its own PAW datasets and a cutoff of 600 eV.", "search": "Paths were searched with the potential PET-MAD (PET-MAD-S 1.6, learned from r²SCAN without spin), with D3(BJ) added. From 1 choice of reacting atoms it relaxed 109 poses with the bonds half made, tried to climb from 15 of them to saddles, and drove the bonds from 10 other starts, and found 13 paths, repeats included. One of the lowest paths was then tried in DFT. Each saddle has a negative curvature in DFT, and was followed down on both sides. A lower path, or another reaction altogether, may exist. Any barrier between the gas and the path's start wasn't searched for in DFT. Beside those counts, a second search from 35 new starts, with another learned potential, offered DFT two further paths. The path that is given came from it. The lowest product was also sought by a second search, from new starts.", "clusters": "A value “on a cluster” is the slab's in HSE06-D3(BJ), plus the named method's less HSE06-D3(BJ)'s on H9F5PSi4, which is cut from each structure around the reacting atoms, with H on its 9 cut bonds. A gas is its own cluster. Those runs are our DFT code's, all-electron and scalar-relativistic, with the functionals in x2c-TZVPPall with added diffuse functions, and with no counterpoise correction. CCSD(T) is on restricted Hartree–Fock orbitals, with a frozen core and frozen natural orbitals, in x2c-TZVPPall, and MP2 adds the step to x2c-QZVPPall with diffuse functions, without extrapolating. Whatever the cluster leaves out, such as most of a molecule's binding by dispersion, stays the hybrid's. As a test of the cut, the change from r²SCAN+rVV10 to HSE06-D3(BJ) in the barrier differs by 0.10 eV between cluster and slab, or 12% of that value.", "zero_point_terms": "They are harmonic, from the vibrations of 10 atoms at and around the reacting bonds, with all the others held.", "warnings": "The optimiser's points go through the program's interface for dynamics, which can warn of a trajectory's energy whenever the search jumps to an unrelated structure. A real change of electronic state at a given structure shows against its single point, and is then listed as a doubt."}, "known_errors": ["For five abstractions of H from silanes and germane by H or Br atoms in the gas, whose measured activation energies are 0.03 to 0.22 eV, r²SCAN+rVV10 and HSE06-D3(BJ) gave no barrier, and CCSD(T) on r²SCAN+rVV10's paths was 67% too low, so all missed our mark.", "In a random 44 steps with a whole barrier, a harder search from another seed moved that by a mean 0.04 eV (3%), and lowered no highest saddle by over 0.05 eV, but in two it found only a barrier 0.3 or 0.5 eV (5 or 48%) higher. Of eight with a partial or stray path, it lowered one by 1.05 eV (75% of those barriers' mean). Of 11 with no barrier, it gave a saddle in one. ", "Energies are electronic ones, extrapolated to no smearing, with no zero-point, thermal or entropy terms and no spin–orbit coupling. They hold for this slab and coverage, and the slab's size wasn't varied for this case."], "doubts": ["Semilocal DFT spreads an unpaired electron too widely, which usually lowers a radical's barriers, and can remove them.", "The full, ordered layer is an idealised ending."], "reacting_bonds": {"mechanism_searched": "The reacting Si atom takes F from the molecule, whose rest leaves as a radical.", "site_and_mechanism": "directly", "bonds_to_form": ["Si46–F73"], "bonds_to_break": ["F73–P72"]}, "outcome": "One saddle was found on the path.", "values": [{"quantity": "barrier", "definition": "The energy of the saddle less that of the adsorbed complex. The path itself starts 0.16 eV above the latter, and no barrier between those two was calculated.", "eV": {"r²SCAN+rVV10": 0.82, "CCSD(T) on a cluster": 1.28, "HSE06-D3(BJ)": 1.06, "rev-vdW-DF2": 0.74, "RPBE": 1.1, "ωB97M-V on a cluster": 1.07, "r²SCAN+rVV10 in VASP": 0.83}, "agreement": "The slab's 3 methods with dispersion span 0.32 eV, or 39% of r²SCAN+rVV10's value.", "zero_point_term_to_add_eV": {"r²SCAN+rVV10": -0.04}}, {"quantity": "saddle's energy from the gas", "definition": "The energy of the saddle less that of the reactants apart. It's negative where the saddle lies below the gas's level.", "eV": {"r²SCAN+rVV10": 0.55, "CCSD(T) on a cluster": 1.08, "HSE06-D3(BJ)": 0.82, "rev-vdW-DF2": 0.55, "RPBE": 1.32, "ωB97M-V on a cluster": 0.85, "r²SCAN+rVV10 in VASP": 0.55}, "agreement": "The slab's 3 methods with dispersion agree on the sign, and span 0.27 eV, or 49% of r²SCAN+rVV10's value. RPBE, without dispersion, has the same sign as r²SCAN+rVV10.", "zero_point_term_to_add_eV": {"r²SCAN+rVV10": -0.02}}, {"quantity": "reverse barrier", "definition": "The energy of the saddle less that of the path's end.", "eV": {"r²SCAN+rVV10": 0.89, "CCSD(T) on a cluster": 1.19, "HSE06-D3(BJ)": 1.05, "rev-vdW-DF2": 0.99, "RPBE": 1.54, "ωB97M-V on a cluster": 1.12, "r²SCAN+rVV10 in VASP": 0.89}, "agreement": "The slab's 3 methods with dispersion span 0.16 eV, or 18% of r²SCAN+rVV10's value.", "zero_point_term_to_add_eV": {"r²SCAN+rVV10": 0.02}}, {"quantity": "largest rise", "definition": "Each method's own largest rise from one state to a later one, between the reactants and the products, among the states that it calculated. In r²SCAN+rVV10 it's from the adsorbed complex to the saddle.", "eV": {"r²SCAN+rVV10": 0.82, "CCSD(T) on a cluster": 1.28, "HSE06-D3(BJ)": 1.06, "rev-vdW-DF2": 0.74, "RPBE": 1.32, "ωB97M-V on a cluster": 1.07, "r²SCAN+rVV10 in VASP": 0.83}, "agreement": "The slab's 3 methods with dispersion span 0.32 eV, or 39% of r²SCAN+rVV10's value.", "zero_point_term_to_add_eV": {"r²SCAN+rVV10": -0.04}}, {"quantity": "adsorption energy", "definition": "The energy of the adsorbed complex less that of the reactants apart. It's negative where the gas binds, before it reacts. Only places near the reacting sites were searched.", "eV": {"r²SCAN+rVV10": -0.27, "CCSD(T) on a cluster": -0.21, "HSE06-D3(BJ)": -0.24, "rev-vdW-DF2": -0.19, "RPBE": 0.22, "ωB97M-V on a cluster": -0.22, "r²SCAN+rVV10 in VASP": -0.28}, "agreement": "The slab's 3 methods with dispersion agree on the sign, and span 0.08 eV, or 30% of r²SCAN+rVV10's value. RPBE, without dispersion, has the opposite sign to r²SCAN+rVV10.", "zero_point_term_to_add_eV": {"r²SCAN+rVV10": 0.01}}, {"quantity": "reaction energy", "definition": "The energy of the products apart less that of the reactants apart. It's negative where the step releases energy. The surface after was relaxed from this path's end, and may not be in its lowest form.", "eV": {"r²SCAN+rVV10": -0.14, "CCSD(T) on a cluster": 0.06, "HSE06-D3(BJ)": -0.05, "rev-vdW-DF2": -0.29, "RPBE": -0.35, "ωB97M-V on a cluster": -0.09, "r²SCAN+rVV10 in VASP": -0.14}, "agreement": "The slab's 3 methods with dispersion agree on the sign, and span 0.24 eV, or 171% of r²SCAN+rVV10's value. RPBE, without dispersion, has the same sign as r²SCAN+rVV10. CCSD(T) on a cluster has the opposite sign to r²SCAN+rVV10.", "zero_point_term_to_add_eV": {"r²SCAN+rVV10": -0.06}}, {"quantity": "reaction energy before anything leaves", "definition": "The energy of the path's end less that of the reactants apart.", "eV": {"r²SCAN+rVV10": -0.34, "CCSD(T) on a cluster": -0.12, "HSE06-D3(BJ)": -0.23, "rev-vdW-DF2": -0.44, "RPBE": -0.22, "ωB97M-V on a cluster": -0.27, "r²SCAN+rVV10 in VASP": -0.34}, "agreement": "The slab's 3 methods with dispersion agree on the sign, and span 0.21 eV, or 62% of r²SCAN+rVV10's value. RPBE, without dispersion, has the same sign as r²SCAN+rVV10.", "zero_point_term_to_add_eV": {"r²SCAN+rVV10": -0.05}}, {"quantity": "desorption energy of what leaves", "definition": "The energy of the products apart less that of the path's end. It includes the surface's relaxation afterwards, and no barrier to it was searched for.", "eV": {"r²SCAN+rVV10": 0.2, "CCSD(T) on a cluster": 0.17, "HSE06-D3(BJ)": 0.19, "rev-vdW-DF2": 0.15, "RPBE": -0.13, "ωB97M-V on a cluster": 0.18, "r²SCAN+rVV10 in VASP": 0.2}, "agreement": "The slab's 3 methods with dispersion agree on the sign, and span 0.05 eV, or 25% of r²SCAN+rVV10's value. RPBE, without dispersion, has the opposite sign to r²SCAN+rVV10.", "zero_point_term_to_add_eV": {"r²SCAN+rVV10": -0.01}}], "rate_constants": {"about": "log₁₀ of rates in s⁻¹ over one saddle at one site, by harmonic transition-state theory. Each takes its method's energies, and r²SCAN+rVV10's quantum vibrations of the atoms that the zero-point terms cover, with those under 50 cm⁻¹ raised to that. The spread is that of the methods with dispersion. It isn't the whole error, since tunnelling, other paths, anharmonic motion and the other atoms' entropy are left out. None is given where a barrier is too low for the theory, or from a molecule that the method binds by under 3kT. They haven't been checked against measurements, and aren't rates of growth or etching.", "tables": [{"of": "From the gas over the saddle. It's for a free site and an ideal gas at 1 Torr, and holds while adsorbed molecules mostly desorb again. None is given where they would mostly fill the site.", "rates": [{"celsius": 25, "log10_per_second": {"r²SCAN+rVV10": -8.4, "CCSD(T) on a cluster": -17.3, "HSE06-D3(BJ)": -13.0, "rev-vdW-DF2": -8.4, "RPBE": -21.4, "ωB97M-V on a cluster": -13.4}, "spread_in_decades": 8.9}, {"celsius": 250, "log10_per_second": {"r²SCAN+rVV10": -4.2, "CCSD(T) on a cluster": -9.3, "HSE06-D3(BJ)": -6.8, "rev-vdW-DF2": -4.2, "RPBE": -11.6, "ωB97M-V on a cluster": -7.0}, "spread_in_decades": 5.1}, {"celsius": 600, "log10_per_second": {"r²SCAN+rVV10": -1.7, "CCSD(T) on a cluster": -4.7, "HSE06-D3(BJ)": -3.3, "rev-vdW-DF2": -1.7, "RPBE": -6.1, "ωB97M-V on a cluster": -3.4}, "spread_in_decades": 3.0}]}, {"of": "From the adsorbed complex over the saddle. The molecule can desorb instead, so this doesn't rank gases by how readily they react.", "rates": [{"celsius": 25, "log10_per_second": {"r²SCAN+rVV10": -1.4, "CCSD(T) on a cluster": -9.2, "HSE06-D3(BJ)": -5.3, "rev-vdW-DF2": 0.0, "RPBE": null, "ωB97M-V on a cluster": -5.5}, "spread_in_decades": 9.2}, {"celsius": 250, "log10_per_second": {"r²SCAN+rVV10": 4.4, "CCSD(T) on a cluster": -0.1, "HSE06-D3(BJ)": 2.1, "rev-vdW-DF2": 5.1, "RPBE": null, "ωB97M-V on a cluster": 2.0}, "spread_in_decades": 5.2}, {"celsius": 600, "log10_per_second": {"r²SCAN+rVV10": 7.5, "CCSD(T) on a cluster": null, "HSE06-D3(BJ)": null, "rev-vdW-DF2": null, "RPBE": null, "ωB97M-V on a cluster": null}}]}, {"of": "Backwards from the path's end over the saddle. The molecule can desorb instead, so this doesn't rank gases by how readily they react.", "rates": [{"celsius": 25, "log10_per_second": {"r²SCAN+rVV10": -4.1, "CCSD(T) on a cluster": -9.3, "HSE06-D3(BJ)": -6.9, "rev-vdW-DF2": -5.8, "RPBE": null, "ωB97M-V on a cluster": -8.0}, "spread_in_decades": 5.2}, {"celsius": 250, "log10_per_second": {"r²SCAN+rVV10": 2.3, "CCSD(T) on a cluster": -0.6, "HSE06-D3(BJ)": 0.7, "rev-vdW-DF2": 1.4, "RPBE": null, "ωB97M-V on a cluster": 0.1}, "spread_in_decades": 2.9}]}]}, "notes": ["A separate search over sites and conformers found no product of this equation alone that lies more than 0.05 eV below this path's.", "DFT's first search ran out of steps or time with its best path's top at +0.65 eV from the reactants apart in r²SCAN+rVV10. It then tried the proposed paths whose lower saddles it had converged but not followed. This record gives the second path. The first's reaction energy is -0.14 eV."], "states": {"about": "All of these are r²SCAN+rVV10's, unless a key names another method. An atom's number is its place in the cell, and a bonded neighbour is any atom within about 1.3 times the sum of the covalent radii, which at a saddle can be a mere contact. Energies count from the surface before the step, with any arriving gas far away. An imaginary wavenumber is from DFT's curvature along a direction that the optimiser's model gave, so its size is a lower limit. Bader's charges are left out where their basins were doubtful, and on a slab with covalent bonds between like atoms, where their signs can mislead. Löwdin's are on another scale, and are too positive by the electrons that their orbitals miss, as their mean shows. Atoms' moments are Hirshfeld's. A slab's gap and edges are those of the whole thin slab at its k-points, surface states and underside included, so they aren't the material's own. Those points omit Γ, so they can overstate even the slab's gap, and serve only to compare states. Where a molecule has no bound empty level, its LUMO is a state of its box. The dipole is the whole cell's, and is positive where its positive end is on top.", "in_order": [{"state": "the surface before the step", "is": "a minimum", "bonded_neighbours_Å": {"Si46": "Si45 2.32, Si43 2.32, Si37 2.33"}, "loewdin_charges_e": {"Si46": 0.08, "mean of all atoms": 0.05}, "moments_muB": {"cell": 1.0, "Si46": 0.6}, "gap_eV": {"r²SCAN+rVV10": 1.18, "HSE06-D3(BJ)": 1.57}, "band_edges_from_the_vacuum_eV": {"r²SCAN+rVV10": {"highest_filled": -6.63, "lowest_empty": -5.45}, "HSE06-D3(BJ)": {"highest_filled": -6.97, "lowest_empty": -5.4}}, "dipole_e_Å": -1.08}, {"state": "the arriving gas", "is": "a molecule of PF₅", "lengths_Å": {"F73–P72": 1.54}, "bonded_neighbours_Å": {"P72": "F75 1.54, F76 1.54, F73 1.54, F77 1.58, F74 1.58", "F73": "P72 1.54"}, "loewdin_charges_e": {"P72": 2.54, "F73": -0.4, "mean of all atoms": 0.08}, "homo_lumo_gap_eV": {"r²SCAN+rVV10": 9.74, "HSE06-D3(BJ)": 10.92}}, {"state": "the adsorbed complex", "is": "a minimum off the path, the lowest that was found with the gas whole, which may lie at another site", "energy_eV": -0.27, "lengths_Å": {"F73–P72": 1.61, "F73–Si46": 3.02, "F73–F64": 2.72}, "bonded_neighbours_Å": {"Si46": "Si45 2.32, Si37 2.32, Si43 2.32", "F64": "Si47 1.61", "P72": "F75 1.54, F74 1.54, F77 1.54, F76 1.57, F73 1.61", "F73": "P72 1.61"}, "loewdin_charges_e": {"Si46": 0.09, "F64": -0.46, "P72": 2.53, "F73": -0.46, "mean of all atoms": 0.05}, "moments_muB": {"cell": 1.0, "Si46": 0.59}, "gap_eV": {"r²SCAN+rVV10": 1.2, "HSE06-D3(BJ)": 1.54}, "dipole_e_Å": -0.97}, {"state": "the path's start", "is": "a minimum", "energy_eV": -0.11, "lengths_Å": {"Si46–F73": 3.38, "F73–P72": 1.57}}, {"state": "the saddle", "is": "a saddle", "energy_eV": 0.55, "lengths_Å": {"Si46–F73": 2.04, "F73–P72": 1.79}, "angles_deg": {"P72–F73–Si46": 90}, "imaginary_wavenumber_per_cm": 228, "bonded_neighbours_Å": {"Si46": "F73 2.04, Si45 2.34, Si43 2.35, Si37 2.35", "P72": "F75 1.54, F76 1.56, F74 1.59, F77 1.59, F73 1.79", "F73": "P72 1.79, Si46 2.04"}, "loewdin_charges_e": {"Si46": 0.31, "P72": 2.26, "F73": -0.41, "mean of all atoms": 0.05}, "moments_muB": {"cell": 1.0, "P72": 0.24, "Si46": 0.22, "F73": 0.13}, "gap_eV": {"r²SCAN+rVV10": 1.08, "HSE06-D3(BJ)": 1.53}, "dipole_e_Å": -1.17}, {"state": "the path's end", "is": "a minimum", "energy_eV": -0.34, "lengths_Å": {"Si46–F73": 1.61, "F73–P72": 2.87}, "bonded_neighbours_Å": {"Si46": "F73 1.61, Si37 2.34, Si43 2.34, Si45 2.35", "P72": "F76 1.55, F75 1.55, F74 1.61, F77 1.61", "F73": "Si46 1.61"}, "loewdin_charges_e": {"Si46": 0.71, "P72": 2.03, "F73": -0.46, "mean of all atoms": 0.05}, "moments_muB": {"cell": 1.0, "P72": 0.56, "F74": 0.16, "F77": 0.16}, "gap_eV": {"r²SCAN+rVV10": 1.17, "HSE06-D3(BJ)": 1.73}, "dipole_e_Å": -1.3}, {"state": "the surface after the step", "is": "a minimum", "lengths_Å": {"Si46–F73": 1.6}, "bonded_neighbours_Å": {"Si46": "F73 1.60, Si37 2.34, Si45 2.34, Si43 2.35", "F73": "Si46 1.60"}, "loewdin_charges_e": {"Si46": 0.73, "F73": -0.46, "mean of all atoms": 0.05}, "gap_eV": {"r²SCAN+rVV10": 1.29, "HSE06-D3(BJ)": 1.73}, "band_edges_from_the_vacuum_eV": {"r²SCAN+rVV10": {"highest_filled": -6.8, "lowest_empty": -5.51}, "HSE06-D3(BJ)": {"highest_filled": -7.18, "lowest_empty": -5.45}}, "dipole_e_Å": -1.21}, {"state": "the leaving gas", "is": "a molecule of PF₄", "bonded_neighbours_Å": {"P72": "F75 1.55, F76 1.55, F77 1.61, F74 1.61"}, "loewdin_charges_e": {"P72": 2.04, "mean of all atoms": 0.08}, "moments_muB": {"molecule": 1.0, "P72": 0.6, "F74": 0.17, "F77": 0.17}, "homo_lumo_gap_eV": {"r²SCAN+rVV10": 2.88, "HSE06-D3(BJ)": 3.66}}]}, "structures": {"about": "Positions in Å of the reacting groups and the atoms that hold them, with the vacuum along +z. The minima and saddles are r²SCAN+rVV10's. The slab is periodic in its plane, so two bonded atoms may be printed a cell apart.", "the path's start": "Si37 5.78 5.55 13.79; Si43 1.91 5.56 13.80; Si45 3.85 2.20 13.80; Si46 3.85 4.44 14.42; P72 3.85 4.44 17.69; F73 5.19 5.21 17.43; F74 3.09 5.78 17.37; F75 3.80 4.42 19.22; F76 2.51 3.68 17.34; F77 4.62 3.10 17.37", "the saddle": "Si37 5.75 5.54 13.74; Si43 1.91 5.56 13.84; Si45 3.85 2.20 13.84; Si46 3.84 4.43 14.56; P72 3.27 4.10 17.19; F73 4.65 4.90 16.37; F74 2.50 5.49 17.01; F75 3.82 4.42 18.59; F76 1.95 3.35 17.53; F77 4.08 2.75 17.01", "the path's end": "Si37 5.77 5.55 13.75; Si43 1.92 5.55 13.77; Si45 3.84 2.22 13.79; Si46 3.85 4.45 14.51; P72 2.83 3.31 18.51; F73 3.89 4.49 16.12; F74 1.80 4.55 18.48; F75 4.01 4.16 19.02; F76 2.25 2.67 19.79; F77 3.75 2.05 18.11"}, "run_times": ["r²SCAN+rVV10 relaxation in our DFT code, with the learned potential PET-MAD choosing the steps, 10 runs (71 to 77 atoms): 63 to 622 s each on 16 vCPUs (AMD EPYC, AMD EPYC 9755, Intel Xeon, Intel Xeon 6975P-C).", "r²SCAN+rVV10 single point in our DFT code, with a search for lower electronic states, 17 runs (71 to 77 atoms): 81 to 376 s each on 16 vCPUs (AMD EPYC, AMD EPYC 9755, Intel Xeon 6975P-C, Intel Xeon Platinum 8488C).", "search for the step's paths with the learned potential PET-MAD and D3(BJ) (77 atoms): 1,339 s on 16 vCPUs (AMD EPYC).", "starts for a second search with the learned potential PET-MAD and D3(BJ) (77 atoms): 214 s on 8 vCPUs (Intel Xeon).", "searches for saddles and their ends with a learned potential, and not DFT (77 atoms): 18 s on one shared H100.", "single points on a second search's paths with the learned potential PET-MAD and D3(BJ) (77 atoms): 81 s on 4 vCPUs (AMD EPYC).", "r²SCAN+rVV10 relaxation of a molecule in our DFT code, with the learned potential PET-MAD choosing the steps, 4 runs (5 to 6 atoms): 64 to 178 s each on 8 vCPUs (AMD EPYC, AMD EPYC 9755, Intel Xeon).", "r²SCAN+rVV10 single point of a molecule in our DFT code, with a search for lower electronic states, 4 runs (5 to 6 atoms): 46 to 93 s each on 8 vCPUs (AMD EPYC, AMD EPYC 9755, Intel Xeon).", "r²SCAN+rVV10 search for saddles and their ends in our DFT code, with the learned potential PET-MAD choosing the steps, 2 runs (77 atoms): 1,271 to 45,173 s each on 16 vCPUs (AMD EPYC, Intel Xeon).", "search for the lowest product with the learned potential PET-MAD and D3(BJ) (77 atoms): 126 s on 16 vCPUs (AMD EPYC).", "first guesses at the step's saddles with the learned potential PET-MAD and D3(BJ) (77 atoms): 244 s on 16 vCPUs (AMD EPYC).", "relaxations with a learned potential, and not DFT (72 atoms): 14 s on one shared H100.", "checks of the proposed structures with the learned potential PET-MAD and D3(BJ) (77 atoms): 64 s on 8 vCPUs (AMD EPYC).", "rev-vdW-DF2 single point of a molecule in our DFT code, with a search for lower electronic states, 2 runs (5 to 6 atoms): 38 to 42 s each on 8 vCPUs (AMD EPYC 9755).", "RPBE single point of a molecule in our DFT code, with a search for lower electronic states, 2 runs (5 to 6 atoms): 20 to 25 s each on 8 vCPUs (AMD EPYC 9755).", "HSE06-D3(BJ) single point of a molecule in our DFT code, with a search for lower electronic states, 2 runs (5 to 6 atoms): 25 to 58 s each on 8 vCPUs (AMD EPYC 9755).", "rev-vdW-DF2 single point in our DFT code, with a search for lower electronic states (71 atoms): 54 s on 16 vCPUs (AMD EPYC).", "RPBE single point in our DFT code, with a search for lower electronic states (71 atoms): 51 s on 16 vCPUs (AMD EPYC).", "HSE06-D3(BJ) single point in our DFT code, with a search for lower electronic states (71 atoms): 17 s on one H200.", "rev-vdW-DF2 single points on 4 structures in our DFT code, with a search for lower electronic states, 2 runs (77 atoms): 638 to 799 s each on 16 vCPUs (AMD EPYC 9755, Intel Xeon 6975P-C).", "RPBE single points on 4 structures in our DFT code, with a search for lower electronic states, 2 runs (77 atoms): 376 to 533 s each on 16 vCPUs (AMD EPYC 9755, Intel Xeon 6975P-C).", "HSE06-D3(BJ) single points on 4 structures in our DFT code, with a search for lower electronic states, 2 runs (77 atoms): 68 to 78 s each on one H100.", "r²SCAN+rVV10 force constants by finite differences in our DFT code, 9 runs (71 to 77 atoms): 317 to 3,938 s each on 16 vCPUs (AMD EPYC, AMD EPYC 9755, Intel Xeon, Intel Xeon 6975P-C).", "r²SCAN+rVV10 force constants by finite differences in our DFT code, 2 runs (5 to 6 atoms): 199 to 312 s each on 8 vCPUs (AMD EPYC 9755).", "single points of a molecule or a capped cluster in HSE06-D3(BJ), ωB97M-V, r²SCAN+rVV10, in a triple-zeta basis, in our DFT code, 7 runs (5 to 19 atoms): 7 to 38 s each on 8 vCPUs (AMD EPYC, AMD EPYC 9755, Intel Xeon).", "CCSD(T) of a molecule or a capped cluster in a triple-zeta basis, with MP2 in a quadruple-zeta one, in our DFT code, 3 runs (5 to 14 atoms): 55 to 151 s each on 8 vCPUs (AMD EPYC, AMD EPYC 9755, Intel Xeon).", "CCSD(T) of a molecule or a capped cluster in a triple-zeta basis, with MP2 in a quadruple-zeta one, in our DFT code (6 atoms): 16 s on 16 vCPUs (AMD EPYC).", "CCSD(T) of a molecule or a capped cluster in a triple-zeta basis, with MP2 in a quadruple-zeta one, in our DFT code, 3 runs (19 atoms): 164 to 232 s each on 32 vCPUs (AMD EPYC 9755)."]}